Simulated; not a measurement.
{"formula": "Zn3(BO3)(PO4)", "space_group": "Cm", "property": "dielectric response", "method": {"name": "r²SCAN perturbation theory, at 0 K", "program": "dft", "known_error": "In our tests against measurements, in r²SCAN, electronic permittivities of main-group and closed-shell compounds were typically 4% too high (65 crystals), and static ones under 20 were 4% off (85, mostly measured at room temperature)."}, "notes": ["The indices and the reflectance, at normal incidence, hold well below the gap and above the vibrations, and the polarisability is by Clausius and Mossotti's relation. A single permittivity is a mean over directions, and the single index and the reflectance follow from the mean electronic permittivity. The principal indices are listed lowest first, and the birefringence is their spread.", "Tensors have x along a and y in the plane of a and b, and a Born tensor is that of the atom at its site's listed position, with a row for each direction of the field. An element's sites are numbered in the structure's order.", "The listed frequencies are harmonic, at Γ and transverse, with each degenerate set given once. Stability away from Γ wasn't calculated.", "The static permittivity is for a cell that keeps its shape, so it leaves out any part from a piezoelectric strain.", "The remaining notes are on the crystal's structure and ground state.", "The gap in r²SCAN is typically 20 to 30% too narrow, by our tests."], "values": {"static_permittivity": 9.71, "electronic_permittivity": 3.08, "ionic_permittivity": 6.63, "refractive_index": 1.75, "principal_refractive_indices": [1.741, 1.759, 1.764], "birefringence": 0.022, "reflectance_below_the_gap": 0.075, "electronic_polarisability_Å3_per_formula_unit": 12.8, "static_permittivity_tensor": [[8.96, 0, -0.45], [0, 11.7, 0], [-0.45, 0, 8.47]], "electronic_permittivity_tensor": [[3.11, 0, 0], [0, 3.03, 0], [0, 0, 3.1]], "born_charges_e": [{"site": "Zn1", "mean": 2.31, "tensor": [[2.17, -0.12, -0.07], [-0.11, 2.51, -0.12], [-0.31, -0.07, 2.25]]}, {"site": "Zn2", "mean": 2.37, "tensor": [[2.43, -0.02, 0.1], [-0.03, 2.36, -0.05], [0.07, 0.13, 2.31]]}, {"site": "Zn3", "mean": 2.25, "tensor": [[2.22, 0.06, -0.01], [-0.16, 2.41, 0.02], [0.06, 0.05, 2.13]]}, {"site": "B", "mean": 2.14, "tensor": [[2.96, 0.04, -0.03], [-0.01, 0.55, 0.08], [-0.04, 0.18, 2.9]]}, {"site": "P1", "mean": 3.65, "tensor": [[3.55, 0, -0.47], [0, 3.76, 0], [0.43, 0, 3.63]]}, {"site": "P2", "mean": 3.59, "tensor": [[3.4, 0, 0.06], [0, 3.7, 0], [0.11, 0, 3.66]]}, {"site": "O1", "mean": -1.79, "tensor": [[-1.16, 0, -0.22], [0, -1.49, 0], [-0.32, 0, -2.71]]}, {"site": "O2", "mean": -1.74, "tensor": [[-2.2, 0, 0.85], [0, -1.41, 0], [0.67, 0, -1.62]]}, {"site": "O3", "mean": -1.78, "tensor": [[-1.04, 0, 0.01], [0, -1.68, 0], [0.03, 0, -2.63]]}, {"site": "O4", "mean": -1.77, "tensor": [[-2.31, 0, -0.76], [0, -1.53, 0], [-0.71, 0, -1.48]]}, {"site": "O5", "mean": -1.8, "tensor": [[-1.67, -0.47, 0.4], [-0.42, -2.35, 0.37], [0.39, 0.35, -1.39]]}, {"site": "O6", "mean": -1.82, "tensor": [[-2.63, -0.09, -0.1], [0.03, -1.12, 0.13], [-0.09, 0.06, -1.7]]}, {"site": "O7", "mean": -1.83, "tensor": [[-1.81, -0.59, -0.26], [-0.49, -2.44, -0.13], [-0.43, -0.2, -1.25]]}, {"site": "O8", "mean": -1.85, "tensor": [[-2.0, -0.06, 0.51], [-0.01, -1.27, -0.11], [0.53, -0.14, -2.28]]}, {"site": "O9", "mean": -1.84, "tensor": [[-1.81, 0.13, -0.28], [0.09, -1.32, -0.1], [-0.29, -0.06, -2.4]]}], "infrared_active_frequencies_cm-1": [65, 71, 88, 117, 120, 121, 123, 131, 143, 146, 156, 156, 162, 172, 174, 178, 181, 200, 211, 220, 238, 241, 241, 250, 261, 263, 265, 272, 289, 298, 314, 318, 365, 365, 376, 380, 385, 414, 439, 448, 451, 476, 488, 538, 550, 573, 594, 608, 629, 638, 644, 668, 672, 722, 723, 935, 935, 961, 986, 990, 1001, 1021, 1028, 1081, 1088, 1216, 1234, 1246, 1306], "permittivity_that_each_adds": [0.51, 0.55, 0.03, 0.13, 0.0, 0.0, 0.17, 0.0, 0.09, 0.13, 0.04, 0.07, 0.52, 0.01, 0.39, 0.65, 0.0, 0.17, 0.08, 0.5, 0.13, 0.5, 0.03, 0.14, 0.14, 0.01, 0.01, 0.24, 0.01, 0.08, 0.05, 0.01, 0.22, 0.0, 0.0, 0.15, 0.0, 0.0, 0.0, 0.01, 0.01, 0.0, 0.0, 0.02, 0.02, 0.05, 0.01, 0.03, 0.0, 0.05, 0.01, 0.02, 0.0, 0.04, 0.0, 0.0, 0.0, 0.0, 0.05, 0.03, 0.1, 0.03, 0.06, 0.07, 0.0, 0.13, 0.0, 0.11, 0.0], "other_optical_frequencies_cm-1": [], "highest_polar_longitudinal_frequency_cm-1": 1329}, "structure": {"cell": {"a": 9.727, "b": 12.738, "c": 4.891, "beta": 119.86}, "sites": [["Zn", "4b", 0, 0.1089, 0], ["Zn", "4b", 0.02, 0.363, 0.9976], ["Zn", "4b", 0.1911, 0.2493, 0.6926], ["B", "4b", 0.3603, 0.287, 0.3623], ["P", "2a", 0.1953, 0, 0.6937], ["P", "2a", 0.6498, 0, 0.6013], ["O", "2a", 0.0482, 0, 0.3604], ["O", "2a", 0.1471, 0, 0.95], ["O", "2a", 0.5678, 0, 0.2373], ["O", "2a", 0.8303, 0, 0.7387], ["O", "4b", 0.0996, 0.4003, 0.7034], ["O", "4b", 0.2087, 0.2825, 0.3156], ["O", "4b", 0.2918, 0.1005, 0.7286], ["O", "4b", 0.3864, 0.2798, 0.1091], ["O", "4b", 0.4886, 0.294, 0.6638]], "relaxed_in": "r²SCAN", "starting_structure": "a measured one from the Crystallography Open Database"}, "ground_state": {"method": "r²SCAN", "program": "dft", "energy_above_hull_meV_per_atom": 5, "magnetic_order": "none"}, "notes_on_the_results": {"notes": ["Of the 6.63 that the ions add to the mean permittivity, 0.65 comes from the vibration at 178 cm⁻¹ (kinetic energy 50% O and 47% Zn) and 0.55 from that at 71 cm⁻¹ (74% Zn and 24% O). The lowest vibration that adds 0.1 or more is at 65 cm⁻¹ (53% O and 38% Zn), and adds 0.51. The polar vibrations' mean frequency, weighted by what each adds and taken over inverse squares, is 135 cm⁻¹.", "The lowest optical vibration's kinetic energy is 53% O and 38% Zn, and the highest one's 71% B and 28% O."]}, "run_times": {"this_property": ["r²SCAN DFPT Γ-point phonons, permittivity and Born charges with their ground state (24 atoms, 45 k-points, further k-points of its own for the field's response): 99 s on 16 vCPUs (AMD EPYC)."]}}